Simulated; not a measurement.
{"formula": "Ru2CrSb", "space_group": "Fm-3m", "property": "Mössbauer parameters", "of": {"nucleus": "121Sb"}, "method": {"name": "r²SCAN", "program": "dft", "known_error": "In our tests its isomer shifts missed 16 measured ones by 0.5 mm/s on average, and its quadrupole couplings missed 83 measured ones of various elements, three of them Sb's, by 10% in the median."}, "notes": ["The parameters are for atoms at rest. Velocities are for the γ ray of 37.13 keV. The coupling is eQVzz, for the ground level's tabulated quadrupole moment Q of −543 mb (Stone, IAEA, INDC(NDS)-0833, 2021).", "The hyperfine field rests on the calculated magnetic order, leaves out its orbital and dipolar parts, and isn't given as a value. At Sb in Pd₂MnSb it was 15% too large (Phys. Rev. C 13, OSTI 7362589).", "The isomer shift is against InSb, from the density at the nucleus by a straight line that is fitted to the measured shifts of 16 sites. In our tests that line put InSb itself at +0.47 mm/s, and not at zero. How well it ranks similar crystals hasn't been tested.", "Spin–orbit coupling is left out, which can move the gradients at and beside Sb. In our tests it moved some heavy elements' by next to nothing, and Bi's in Bi₂Se₃ by over half.", "The gradients are those of the magnetic state, whose order, uneven filling of the orbitals or slight distortion can give a site a gradient or an asymmetry that the structure's symmetry forbids.", "The remaining notes are on the crystal's structure and ground state.", "r²SCAN puts the magnetic metals Cr, Fe and Co too low in energy beside many of their compounds, so one that has been made can seem unstable, most of all where that element is among its competing phases.", "r²SCAN can give a metal moments that are too large, or that the real one lacks, and can choose the wrong order."], "caution": "The crystal's structure or ground state is in some doubt; see the notes after the results.", "values": {"sites": {"Sb": {"isomer_shift_mm_per_s": 3.6, "quadrupole_coupling_mm_per_s": -1.16, "Vzz_1e21_V_per_m2": 2.65, "asymmetry": 0, "Vzz_axis": "along ⟨111⟩ (towards a neighbouring Ru)", "contact_hyperfine_field_T": null}}}, "structure": {"cell": {"a": 6.208}, "sites": [["Ru", "8c", 0.25, 0.25, 0.25], ["Cr", "4a", 0, 0, 0], ["Sb", "4b", 0.5, 0.5, 0.5]], "relaxed_in": "r²SCAN", "starting_structure": "a calculated one from the Alexandria database"}, "ground_state": {"method": "r²SCAN", "program": "dft", "energy_above_hull_meV_per_atom": 4, "magnetic_order": "antiferromagnetic"}, "notes_on_the_results": {"notes": ["At Sb the calculation gives a contact hyperfine field of zero.", "By Löwdin's projections, Sb's valence shell holds 1.42 s and 3.31 p electrons, of which the p orbital along the axis of Vzz holds 1.10 electrons, and the two across it 1.11 each on average. These counts move charge from anions to cations, so they compare only between sites with like neighbours, and to about 0.03 electron. In our tests an imbalance of under 0.2 electron followed the gradient poorly. In a few test crystals an s electron was worth about −19 mm/s of shift, and a p electron +1.", "The structure's symmetry would allow no gradient at Sb, but the magnetic order, or a distortion too slight to be shown, breaks that symmetry.", "The remaining notes are on the crystal's structure and ground state.", "In its magnetic order, a distortion strains the crystal by up to 0.2% and shifts atoms by up to 0.03 Å, which is averaged out in the structure that is given."]}, "run_times": {"this_property": ["r²SCAN single point with electric field gradients, 2 runs (8 atoms, spin-polarised): 40 s (1,728 k-points) and 73 s (4,000 k-points) on 16 vCPUs (AMD EPYC).", "r²SCAN single point (8 atoms, 864 k-points, spin-polarised): 22 s on 16 vCPUs (AMD EPYC).", "Together these used 36 vCPU-minutes."]}}